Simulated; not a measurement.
{"formula": "Zr5NbFe4", "space_group": "P4/mmm", "property": "electric field gradients and quadrupole couplings", "method": {"name": "r²SCAN", "program": "dft", "known_error": "In our tests on 74 crystals, none a known magnet or with a U, 83 quadrupole couplings lay typically 10% from the measured ones, but small ones can be far off, and in four salts with nearly degenerate d orbitals Fe's Mössbauer splittings were mostly 1.6 to 3 times too large."}, "notes": ["The gradients are for atoms at rest. Vzz is the tensor's principal value of largest size. A coupling is the size of eQVzz/h, for the isotope's tabulated quadrupole moment Q (Stone, IAEA, INDC(NDS)-0833, 2021). A site's number counts its element's sites in the structure's order.", "The gradients are those of the magnetic state, whose order, uneven filling of the orbitals or slight distortion can give a site a gradient or an asymmetry that the structure's symmetry forbids. Where it makes a site's atoms differ, the largest is given. An NQR line leaves out the hyperfine field of that order, which would split it.", "The remaining notes are on the crystal's structure and ground state.", "r²SCAN puts the magnetic metals Cr, Fe and Co too low in energy beside many of their compounds, so one that has been made can seem unstable, most of all where that element is among its competing phases.", "r²SCAN can give a metal moments that are too large, or that the real one lacks, and can choose the wrong order."], "caution": "Some of these results are doubtful; see the notes after them.", "values": {"sites": {"Zr1": {"Vzz_1e21_V_per_m2": 1.34, "asymmetry": 0.0, "isotope": "91Zr", "quadrupole_coupling_size_MHz": 5.71, "highest_NQR_line_MHz": 1.71}, "Zr2": {"Vzz_1e21_V_per_m2": 1.71, "asymmetry": 0.0, "isotope": "91Zr", "quadrupole_coupling_size_MHz": 7.28, "highest_NQR_line_MHz": 2.19}, "Zr3": {"Vzz_1e21_V_per_m2": 0.66, "asymmetry": 0.0, "isotope": "91Zr", "quadrupole_coupling_size_MHz": 2.8, "highest_NQR_line_MHz": 0.839}, "Nb": {"Vzz_1e21_V_per_m2": 1.46, "asymmetry": 0.0, "Vzz_axis": "along c", "isotope": "93Nb", "quadrupole_coupling_size_MHz": 11.3, "highest_NQR_line_MHz": 1.88}, "Fe1": {"Vzz_1e21_V_per_m2": -0.82, "asymmetry": 0.0}, "Fe2": {"Vzz_1e21_V_per_m2": -0.87, "asymmetry": 0.0}}}, "structure": {"cell": {"a": 3.212, "c": 16.572}, "sites": [["Zr", "1a", 0, 0, 0], ["Zr", "2g", 0, 0, 0.1898], ["Zr", "2g", 0, 0, 0.3797], ["Nb", "1d", 0.5, 0.5, 0.5], ["Fe", "2h", 0.5, 0.5, 0.0952], ["Fe", "2h", 0.5, 0.5, 0.2866]], "relaxed_in": "r²SCAN", "starting_structure": "a guess, made by putting other elements into a known structure and scaling its cell"}, "ground_state": {"method": "r²SCAN", "program": "dft", "energy_above_hull_meV_per_atom": 127, "magnetic_order": "antiferromagnetic"}, "notes_on_the_results": {"notes": ["At Nb, a coarser mesh of k-points changes the gradient by 10%.", "By Löwdin's projections, Nb's d orbitals hold 4.42 electrons, and dxy + dx²−y² − (dxz + dyz)/2 − dz² is −0.10, with z along the axis of Vzz. These counts move charge from anions to cations, so they compare only between sites with like neighbours, and to about 0.03 electron. A positive imbalance makes Vzz more positive, but uneven p orbitals, which aren't counted, often outweigh it.", "At Zr1, Zr2, Zr3, Fe1 and Fe2, a coarser mesh of k-points may change the gradient by up to a quarter, or by 0.04 × 10²¹ V/m² where it is small."]}, "run_times": {"this_property": ["r²SCAN single point with electric field gradients, 2 runs (20 atoms, spin-polarised): 2.0 min (242 k-points) and 3.3 min (578 k-points) on 16 vCPUs (AMD EPYC).", "r²SCAN single point (20 atoms, 242 k-points, spin-polarised): 2.0 min on 16 vCPUs (AMD EPYC).", "Together these used 2.0 vCPU-hours."]}}